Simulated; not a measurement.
{"formula": "GaAlSb2", "space_group": "R3m", "property": "electric field gradients and quadrupole couplings", "method": {"name": "r²SCAN+rVV10", "program": "dft", "known_error": "In our tests on 74 crystals, 83 quadrupole couplings of various elements lay typically 10% from the measured ones, and within 25% four times in five, though small ones can be far off."}, "notes": ["The gradients are for atoms at rest. Vzz is the tensor's principal value of largest size. A coupling is the size of eQVzz/h, for the isotope's tabulated quadrupole moment Q (Stone, IAEA, INDC(NDS)-0833, 2021). A site's number counts its element's sites in the structure's order.", "Spin–orbit coupling is left out, which can move the gradients at and beside Sb. In our tests it moved some heavy elements' by next to nothing, and Bi's in Bi₂Se₃ by over half.", "The remaining notes are on the crystal's structure and ground state.", "Without spin–orbit coupling, a narrow gap in r²SCAN+rVV10 of a compound of Sb, Te, Hg or Tl can be too wide as well as too narrow.", "With spin–orbit coupling a gap in r²SCAN+rVV10 is usually too narrow, so it needn't be nearer the real one than the gap without."], "structure": {"cell": {"a": 4.337, "c": 21.236}, "sites": [["Ga", "3a", 0, 0, 0], ["Al", "3a", 0, 0, 0.4997], ["Sb", "3a", 0, 0, 0.1246], ["Sb", "3a", 0, 0, 0.6253]], "relaxed_in": "r²SCAN+rVV10", "starting_structure": "a calculated one from the Materials Project"}, "values": {"sites": {"Ga": {"Vzz_1e21_V_per_m2": 0.0}, "Al": {"Vzz_1e21_V_per_m2": 0.034, "asymmetry": 0.0, "isotope": "27Al", "quadrupole_coupling_size_MHz": 0.12, "highest_NQR_line_MHz": 0.036}, "Sb1": {"Vzz_1e21_V_per_m2": 6.24, "asymmetry": 0.0, "Vzz_axis": "along c (towards a neighbouring Ga)", "isotope": "121Sb", "quadrupole_coupling_size_MHz": 82.0, "highest_NQR_line_MHz": 24.6}, "Sb2": {"Vzz_1e21_V_per_m2": -6.38, "asymmetry": 0.0, "Vzz_axis": "along c (towards a neighbouring Al)", "isotope": "121Sb", "quadrupole_coupling_size_MHz": 83.8, "highest_NQR_line_MHz": 25.1}}}, "ground_state": {"method": "r²SCAN+rVV10", "program": "dft", "energy_above_hull_meV_per_atom": 3, "magnetic_order": "none"}, "notes_on_the_results": {"notes": ["By Löwdin's projections, Sb1's p orbital along the axis of Vzz holds 1.15 electrons, and the two across it 1.21 each on average; Sb2's p orbital along the axis of Vzz holds 1.18 electrons, and the two across it 1.12 each on average. These counts move charge from anions to cations, so they compare only between sites with like neighbours, and to about 0.03 electron. So small an imbalance says little about the gradient.", "At Ga, Vzz is under 0.005 in size, and is counted as zero."]}, "run_times": {"this_property": ["r²SCAN+rVV10 single point with electric field gradients (4 atoms, 392 k-points): 11 s on 4 vCPUs (Intel Xeon).", "r²SCAN+rVV10 single point (4 atoms, 392 k-points): 13 s on 4 vCPUs (Intel Xeon).", "Together these used 96 vCPU-seconds."]}}